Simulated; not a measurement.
{"formula": "Y6RuSb2", "space_group": "P-62m", "property": "magnetic ground state among collinear orders", "method": {"name": "r²SCAN+rVV10", "program": "dft", "known_error": "On metals with no moment on V to Ni or in an f shell in our tests, it told rightly whether a magnet has a net moment or is an antiferromagnet in 4 of 7, gave moments to 7 of 18 that have no magnetic order, and made weak magnets' moments several times too large. Its competing phases and elements may have used any of our builds. Put on one zero, their energies agreed within 0.13 meV per atom in nine of ten, but about one magnetic run in fifty ended in another state."}, "notes": ["The moments are spins alone, and a site's is that within a sphere whose radius is about 0.4 of its atom's shortest bond.", "A label such as Y1 counts that element's sites, in the structure's order.", "The values with spin–orbit coupling rest on a further run, with no atom moved and the spins started along c. All the others leave it out.", "The polarisation is averaged over about 0.1 eV.", "r²SCAN+rVV10 can give a metal moments that are too large, or that the real one lacks, and can choose the wrong order."], "caution": "Some of these results are doubtful; see the notes after them.", "structure": {"cell": {"a": 8.208, "c": 4.171}, "sites": [["Y", "3f", 0.4009, 0, 0], ["Y", "3g", 0.7633, 0, 0.5], ["Ru", "1a", 0, 0, 0], ["Sb", "2d", "1/3", "2/3", 0.5]], "relaxed_in": "r²SCAN+rVV10", "starting_structure": "a calculated one from the Open Quantum Materials Database"}, "values": {"magnetic_order": "ferrimagnetic", "kind_of_order_is_decided_in_this_method": true, "net_moment_μB_per_formula_unit": 1.0, "magnetisation_T": 0.048, "site_moments_μB": {"Y1": [0.21, -0.11], "Y2": [0.08, 0.0], "Ru": 0.07}, "spin_polarisation_at_fermi_level_percent": 43, "with_spin_orbit": {"sizes_of_spin_moments_μB": {"Y": {"from": 0.0, "to": 0.2}}, "net_spin_moment_μB_per_formula_unit": 0.96}, "without_it_on_the_same_k_points": {"sizes_of_spin_moments_μB": {"Y": {"from": 0.0, "to": 0.2}}, "net_spin_moment_μB_per_formula_unit": 0.97}, "list_of_orders": [{"order": "parallel spins", "energy_meV_per_magnetic_atom": -3.2}, {"order": "no moments", "energy_meV_per_magnetic_atom": 26}]}, "ground_state": {"method": "r²SCAN+rVV10", "program": "dft", "energy_above_hull_meV_per_atom": 8}, "notes_on_the_results": {"notes": ["By their coarse meshes of k-points, the list's energies can be several meV off.", "Spins are parallel out to 4.17 Å, and opposed in 2/3 of the Y1–Y1 pairs at 4.34 Å and in 2/3 at 5.70 Å.", "This is the lowest state found from eight collinear starts. The list's distances and energies, per magnetic atom, are from rougher runs with fewer k-points, on the structure relaxed from parallel spins. With the two compared states relaxed and with the full k-points, the best other state whose large spins aren't parallel lies 28 meV per magnetic atom higher. The atoms that count as magnetic here are half of the Y.", "In its magnetic order, a distortion strains the crystal by up to 0.2% and shifts atoms by up to 0.02 Å, which is averaged out in the structure that is given."]}}